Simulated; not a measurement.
{"formula": "Ca3ScPd4", "space_group": "P4/mmm", "property": "plasma frequency and Fermi velocity", "method": {"name": "r²SCAN", "program": "The DFT code and BoltzTraP2 26.3.1", "known_error": "In our tests on 28 metals, its plasma frequencies missed the measured ones by 13% in the median and were mostly too high, most of all in the magnets Fe and FeSn, at 1.7 and 2.6 times the measured."}, "notes": ["BoltzTraP2 interpolated the bands from 330 irreducible k-points. The sums over the Fermi surface are at 300 K, without spin–orbit coupling. The plasma frequency is Drude's, unscreened. All electrons are taken to have one mean free path λ, which isn't calculated. Correlations that make electrons heavier are left out."], "structure": {"cell": {"a": 3.405, "c": 14.192}, "sites": [["Ca", "1a", 0, 0, 0], ["Ca", "2g", 0, 0, 0.2547], ["Sc", "1b", 0, 0, 0.5], ["Pd", "2h", 0.5, 0.5, 0.1281], ["Pd", "2h", 0.5, 0.5, 0.3961]], "relaxed_in": "r²SCAN", "starting_structure": "a calculated one from the Alexandria database"}, "values": {"plasma_frequency_eV": 4.57, "rms_fermi_velocity_1e5_m_per_s": 6.06, "resistivity_times_mean_free_path_1e-16_ohm_m2": 16.0, "lowest_plasma_frequency_eV": 4.38, "highest_plasma_frequency_eV": 4.66, "resistivity_times_mean_free_path_along_best_axis_1e-16_ohm_m2": 14.9, "resistivity_times_mean_free_path_along_worst_axis_1e-16_ohm_m2": 18.5}, "ground_state": {"method": "r²SCAN", "program": "dft", "energy_above_hull_meV_per_atom": 10, "magnetic_order": "none"}, "notes_on_the_results": {"notes": ["The plasma frequency is 4.66 eV in the ab plane and 4.38 along c, with a root mean square of 4.57. On their own k-mesh, these sums have 0.45 states per eV and atom at the Fermi level.", "The resistivity times λ is 14.9 × 10⁻¹⁶ Ω m² in the ab plane and 18.5 along c, with a harmonic mean of 16.0."]}, "run_times": {"this_property": ["r²SCAN single point with band energies, 2 runs (8 atoms, 256 k-points): 12 s (bands at 63 k-points) and 25 s (bands at 132 k-points) on 4 vCPUs (AMD EPYC).", "r²SCAN single point with band energies, 3 runs (8 atoms, 256 k-points): from 13 s (bands at 330 k-points) to 17 s (bands at 320 k-points) on 16 vCPUs (AMD EPYC), summing to 46 s.", "BoltzTraP2, band interpolation and Boltzmann transport, 3 runs (8 atoms, 7 bands): from 11 s (330 irreducible k-points) to 17 s (132 irreducible k-points) on 4 vCPUs (AMD EPYC), summing to 42 s.", "Together these used 18 vCPU-minutes."]}}